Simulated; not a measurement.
{"formula": "MgCd3Te4", "space_group": "P-43m", "property": "shifts of the vibrations at Γ with pressure", "method": {"name": "harmonic modes at Γ, from force constants by displacements in r²SCAN+rVV10, in cells with 2% less and more volume, with the shape and atoms relaxed", "program": "The DFT code, with our own scripts for the modes and their slopes", "known_error": "In our tests on 14 insulators without moments, half of 62 measured slopes, all under 10 cm⁻¹ per GPa, were met within 0.4, and nine in ten within 1.1."}, "notes": ["A Grüneisen parameter is −d ln ν/d ln V, and a slope is that times the frequency over the bulk modulus, both at zero pressure and 0 K.", "Under 50 cm⁻¹ neither a Grüneisen parameter nor a slope counts as a value, since a small error in the forces can change them much.", "In our tests, two codes' Grüneisen parameters differed by up to 0.15 for lines above 170 cm⁻¹, and mostly by up to 0.4 for those from 90 to 150, and none under 90 was compared. For a line near 90 cm⁻¹ that pressure softens fast, they were −5.9 and −4.4.", "Polar modes are taken at their transverse frequencies.", "The values leave out spin–orbit coupling.", "The remaining notes are on the crystal's structure and ground state.", "The gap in r²SCAN+rVV10 is typically 20 to 30% too narrow, by our tests.", "With spin–orbit coupling a gap in r²SCAN+rVV10 is usually too narrow, so it needn't be nearer the real one than the gap without."], "values": {"highest_mode_slope_cm-1_per_GPa": 10.2, "highest_mode_gruneisen_parameter": 1.7, "least_gruneisen_parameter_of_modes_from_50_cm-1": 1.3, "modes": [{"frequency_cm-1": 33, "symmetry": "T1", "allowed_in": "neither Raman nor infrared", "gruneisen_parameter": null, "slope_cm-1_per_GPa": null, "kinetic_energy_and_motion": "Cd 60%, Te 40%"}, {"frequency_cm-1": 42, "symmetry": "T2", "allowed_in": "Raman and infrared", "gruneisen_parameter": null, "slope_cm-1_per_GPa": null, "kinetic_energy_and_motion": "Te 56%, Cd 36%"}, {"frequency_cm-1": 127, "symmetry": "A1", "allowed_in": "Raman", "gruneisen_parameter": 1.3, "slope_cm-1_per_GPa": 4.0, "kinetic_energy_and_motion": "Te 100%"}, {"frequency_cm-1": 130, "symmetry": "E", "allowed_in": "Raman", "gruneisen_parameter": 1.4, "slope_cm-1_per_GPa": 4.2, "kinetic_energy_and_motion": "Te 100%"}, {"frequency_cm-1": 136, "symmetry": "T2", "allowed_in": "Raman and infrared", "gruneisen_parameter": 1.4, "slope_cm-1_per_GPa": 4.5, "kinetic_energy_and_motion": "Cd 79%, Te 21%; stretches Cd–Te"}, {"frequency_cm-1": 142, "symmetry": "T2", "allowed_in": "Raman and infrared", "gruneisen_parameter": 1.8, "slope_cm-1_per_GPa": 6.2, "kinetic_energy_and_motion": "Te 54%, Cd 46%; stretches Cd–Te"}, {"frequency_cm-1": 148, "symmetry": "T1", "allowed_in": "neither Raman nor infrared", "gruneisen_parameter": 2.0, "slope_cm-1_per_GPa": 7.1, "kinetic_energy_and_motion": "Te 60%, Cd 40%; stretches Cd–Te"}, {"frequency_cm-1": 251, "symmetry": "T2", "allowed_in": "Raman and infrared", "gruneisen_parameter": 1.7, "slope_cm-1_per_GPa": 10.2, "kinetic_energy_and_motion": "Mg 88%; stretches Mg–Te"}], "bulk_modulus_GPa": 42}, "structure": {"cell": {"a": 6.496}, "sites": [["Mg", "1a", 0, 0, 0], ["Cd", "3c", 0, 0.5, 0.5], ["Te", "4e", 0.2472, 0.2472, 0.2472]], "relaxed_in": "r²SCAN+rVV10", "starting_structure": "an ordered model of a disordered alloy, made by putting other elements into a structure from the Materials Project or the Crystallography Open Database and relaxing it with the learned potential PET-OMat"}, "ground_state": {"method": "r²SCAN+rVV10", "program": "dft", "energy_above_hull_meV_per_atom": 2, "magnetic_order": "none"}, "notes_on_the_results": {"notes": ["A separate calculation of its harmonic spectrum, by frozen waves, found no imaginary mode at its own wavevectors."]}, "run_times": {"this_property": ["r²SCAN+rVV10 relaxation in a fixed cell, 3 runs (8 atoms, 128 k-points): from 13 s (1 step) to 23 s (3 steps) on 4 vCPUs (AMD EPYC), summing to 59 s.", "r²SCAN+rVV10 finite-difference Γ-point phonons with their ground state, 3 runs (8 atoms, 54 k-points): 28 to 29 s each on 16 vCPUs (AMD EPYC), summing to 85 s.", "Together these used 27 vCPU-minutes."]}}